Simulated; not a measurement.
{"formula": "Cs5Nb2S4Cl9", "space_group": "Immm", "property": "relaxed structure and formation energy", "method": {"name": "r²SCAN+rVV10", "program": "dft", "known_error": "On compounds with a large volume per atom in our tests, it missed measured formation enthalpies by 0.06 eV per atom and volumes by 1.7% on average. Its competing phases and elements may have used one too. Put on one zero, their energies agreed within 0.13 meV per atom in nine of ten, but about one magnetic run in fifty ended in another state."}, "notes": ["A learned potential took the relaxation's first steps, and DFT finished it. No distortion of lower symmetry was looked for, except any that an order of spins or orbitals brings, so the crystal may be unstable against one.", "The hull is built from a list of measured and predicted phases of these elements, in the same method. Most of those were relaxed by a learned potential and then loosely by DFT, which in a few left the potential's cell as it was.", "In our tests the cohesive energies of 22 transition metals missed by 0.4 eV per atom on average, and a compound carries its elements' errors in proportion.", "A label such as Cs1 counts that element's sites, in the structure's order.", "The formation energy is relative to bcc Cs, bcc Nb, orthorhombic S₈ and Cl₂ molecules.", "Our list of phases has no other structure of this formula, so none was compared.", "The gap in r²SCAN+rVV10 is typically 20 to 30% too narrow, by our tests."], "structure": {"cell": {"a": 7.167, "b": 10.336, "c": 16.25}, "sites": [["Cs", "2a", 0, 0, 0], ["Cs", "8l", 0, 0.2798, 0.3369], ["Nb", "4j", 0.5, 0, 0.4106], ["S", "8n", 0.2475, 0.4029, 0], ["Cl", "2b", 0, 0.5, 0.5], ["Cl", "8l", 0, 0.254, 0.1295], ["Cl", "8m", 0.2596, 0, 0.2962]], "relaxed_in": "r²SCAN+rVV10", "before_relaxation": {"source": "a calculated one from the Materials Project", "space_group": "Immm", "cell": {"a": 7.317, "b": 10.47, "c": 16.492}, "sites": [["Cs", "2a", 0, 0, 0], ["Cs", "8l", 0, 0.2789, 0.336], ["Nb", "4j", 0.5, 0, 0.4113], ["S", "8n", 0.2439, 0.4045, 0], ["Cl", "2b", 0, 0.5, 0.5], ["Cl", "8l", 0, 0.2558, 0.1287], ["Cl", "8m", 0.2629, 0, 0.298]]}}, "values": {"formation_energy_eV_per_atom": -1.842, "energy_above_hull_meV_per_atom": 0, "cohesive_energy_eV_per_atom": 3.92, "band_gap_eV": 1.88, "gap_is_direct": true, "least_direct_gap_eV": 1.88, "density_g_per_cm3": 3.58, "volume_Å3_per_atom": 30.09, "magnetic_order": "none", "dimensions_of_bonding": 3, "is_polar": false, "nearest_neighbours_Å": {"S–S": 2.01, "Nb–S": 2.5, "Nb–Cl": 2.54, "Cs–Cl": 3.36}, "neighbours": {"Cs1": "6 Cl (4 at 3.36 and 2 at 3.58 Å) [CsCl₆ octahedron, angles 77 to 103°]", "Cs2": "8 Cl at 3.38 to 3.64 Å and 2 S at 3.72 Å", "Nb": "4 S at 2.50 Å, 4 Cl (2 at 2.54 and 2 at 2.62 Å) and 1 Nb at 2.90 Å", "S": "1 S at 2.01 Å, 2 Nb at 2.50 Å and 2 Cs at 3.72 Å", "Cl1": "6 Cs (4 at 3.49 and 2 at 3.58 Å)", "Cl2 and Cl3": "1 Nb at 2.54 to 2.62 Å and 4 Cs at 3.36 to 3.64 Å"}, "lowest_mixture_of_other_formulas": [{"formula": "Cs2NbSCl5", "space_group": "I4mm", "share_of_atoms": 0.6, "formation_energy_eV_per_atom": -1.935, "structure_is_from": "Alexandria"}, {"formula": "CsCl", "space_group": "Pm-3m", "share_of_atoms": 0.233, "formation_energy_eV_per_atom": -2.341, "structure_is_from": "the Materials Project"}, {"formula": "NbS3", "space_group": "P2_1/m", "share_of_atoms": 0.133, "formation_energy_eV_per_atom": -0.973, "structure_is_from": "the Materials Project"}, {"formula": "S", "share_of_atoms": 0.033}], "energy_above_that_mixture_meV_per_atom": -5}, "notes_on_the_results": {"notes": ["Through its 4 S and 4 Cl, Nb shares a face with 1 Nb. That count leaves out Cs.", "The relaxed crystal is itself among the listed phases, one from the Materials Project, and the Materials Project or the COD lists a sample in its space group.", "No moments survive from a start with parallel spins.", "The band gap is direct, at the zone-boundary point k = (0.5, 0.5, 0). Here k is in the reciprocal axes of the conventional cell."]}, "run_times": {"relaxation_and_ground_state": ["r²SCAN+rVV10 single point (20 atoms, 16 k-points, spin-polarised): 31 s on 4 vCPUs (AMD EPYC).", "r²SCAN+rVV10 single point (20 atoms, 72 k-points): 10 s on 16 vCPUs (AMD EPYC).", "r²SCAN+rVV10 relaxation (20 atoms, 16 k-points, 7 steps): 12 s on 16 vCPUs (AMD EPYC).", "r²SCAN+rVV10 single point with band energies, 2 runs (20 atoms, 24 k-points): 9 s (bands at 14 k-points) and 12 s (bands at 35 k-points) on 16 vCPUs (AMD EPYC).", "Together these used 14 vCPU-minutes."]}}